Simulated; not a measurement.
{"material": "amorphous Si₀.₉La₀.₁O₁.₁₉N₀.₅₁ on 4H-SiC", "family": "amorphous insulators on GaN and silicon carbide", "design": {"channel": "4H-SiC", "host": "Si", "guest": "La", "share": 0.1, "nitrogen": 0.3}, "what": "one periodic stack of amorphous Si₀.₉La₀.₁O₁.₁₉N₀.₅₁ and 4H-SiC(0001), with two interfaces", "formula": "La4C120H24N24O56Si157", "method": "Quenched from the melt with the learned potential PET-MAD, and partly relaxed in r²SCAN with the channel's inner planes held. The barriers use this stack's line-up, HSE06 edges for the channel, and dielectric-dependent PBE0 edges for the vibrating glass. The channel is two mirrored halves, whose backs are capped with hydrogen and face each other across a gap.", "check_against_measurements": {"summary": "Barriers for holes were compared with 18 photoemission values from three groups, mostly of simple oxides on GaN. A change of insulator within one group's values was 0.63 eV off, against 1.03 eV for predicting no change, but among the metal oxides alone it was hardly better than predicting no change. Barriers for electrons failed the same check (1.6 eV off, no better than no change), and oxynitrides, the interface's own dipole and the other properties are unchecked.", "properties": {"barrier for holes": {"bar": "missed, with an error in a change of 0.63 eV, where 0.5 was allowed and predicting no change gives 1.03", "least_change_taken_as_resolved": "0.65 eV"}}, "failed": {"barrier for electrons": "an error in a change of 1.63 eV, against a bar of 0.50 and 1.60 for predicting no change"}}, "known_limit": "Against 12 measured cases on GaN and SiC, ten of this method's conduction edges were within about 0.8 eV, as often high as low. MgO's was about 3 eV too low, and that of an oxide of Al and Ti 1.5 eV too high. So a change in the barrier for electrons between insulators was no better than predicting none.", "caveats": ["By our own rule, a cell is partly crystallised if its cations' strongest Bragg peak is over half a perfect crystal's. Glassy ones have 0.15 to 0.4 of it, and some lie between.", "The hybrid's gaps of these glasses can miss those of real films by about 2 eV either way. Silica's is 9.9 eV against a measured 8.9 (Afanas'ev and Stesmans, 2000), and MgO's barriers on GaN are 2.3 eV for holes and 0.1 for electrons, against a measured 1.2 and 2.8 (Supardan and colleagues, 2019)."], "against_photoemission": "This very pair wasn't compared. In the check's SiO₂ on 4H-SiC, the insulator's conduction edge over the channel's valence edge is 0.13 eV above one group's measured value, and the barrier for holes is 0.88 eV above one group's measured value. Nitrogen moves the valence edge, and this design may miss by another amount.", "quench_ps": 13.8, "partly_crystallised": false, "strongest_bragg_peak_of_the_cations": 0.236, "barriers_ev": {"electrons": 2.777, "holes": 0.626}, "r2scan_gap_at_one_k_point_ev": 2.297, "largest_force_left_ev_angstrom": 0.074, "structure_from_learned_potential": {"lattice_angstrom": [[9.228, 5.328, 0.0], [-9.228, 5.328, 0.0], [0.0, 0.0, 45.754]], "sites_fractional": [["Si", 0.0002, 0.4992, 0.5999], ["Si", 0.165, 0.8306, 0.5988], ["Si", 0.003, 0.0177, 0.6024], ["Si", 0.1775, 0.3407, 0.5974], ["Si", 0.3314, 0.6732, 0.5985], ["Si", 0.3355, 0.1636, 0.599], ["Si", 0.5002, 0.5083, 0.5963], ["Si", 0.6678, 0.8396, 0.5966], ["Si", 0.5066, 0.0055, 0.6008], ["Si", 0.666, 0.3468, 0.6006], ["Si", 0.8335, 0.6734, 0.599], ["Si", 0.8353, 0.1751, 0.5961], ["C", 0.1634, 0.6658, 0.5845], ["C", 0.3364, 0.9986, 0.5861], ["C", 0.1713, 0.1709, 0.5856], ["C", 0.3349, 0.5088, 0.5841], ["C", 0.4999, 0.8387, 0.585], ["C", 0.4983, 0.3364, 0.5852], ["C", 0.6694, 0.6729, 0.5837], ["C", 0.837, 0.007, 0.5849], ["C", 0.6667, 0.1765, 0.5862], ["C", 0.8364, 0.5057, 0.5861], ["C", 0.0017, 0.8441, 0.5882], ["C", 0.0075, 0.3383, 0.585], ["Si", 0.1657, 0.666, 0.5437], ["Si", 0.3343, 0.9995, 0.5443], ["Si", 0.1671, 0.1669, 0.544], ["Si", 0.3333, 0.5015, 0.5432], ["Si", 0.4994, 0.8344, 0.5438], ["Si", 0.4997, 0.3333, 0.5439], ["Si", 0.6673, 0.6676, 0.5432], ["Si", 0.8349, 0.001, 0.5437], ["Si", 0.6656, 0.1685, 0.5442], ["Si", 0.8338, 0.5007, 0.5443], ["Si", 0.0001, 0.8359, 0.5449], ["Si", 0.0019, 0.3347, 0.5436], ["C", 0.1667, 0.5, 0.5303], ["C", 0.3333, 0.8333, 0.5303], ["C", 0.1667, 1.0, 0.5303], ["C", 0.3333, 0.3333, 0.5303], ["C", 0.5, 0.6667, 0.5303], ["C", 0.5, 0.1667, 0.5303], ["C", 0.6667, 0.5, 0.5303], ["C", 0.8333, 0.8333, 0.5303], ["C", 0.6667, 1.0, 0.5303], ["C", 0.8333, 0.3333, 0.5303], ["C", 0.0, 0.6667, 0.5303], ["C", 0.0, 0.1667, 0.5303], ["Si", 0.1667, 0.5, 0.4889], ["Si", 0.3333, 0.8333, 0.4889], ["Si", 0.1667, 1.0, 0.4889], ["Si", 0.3333, 0.3333, 0.4889], ["Si", 0.5, 0.6667, 0.4889], ["Si", 0.5, 0.1667, 0.4889], ["Si", 0.6667, 0.5, 0.4889], ["Si", 0.8333, 0.8333, 0.4889], ["Si", 0.6667, 1.0, 0.4889], ["Si", 0.8333, 0.3333, 0.4889], ["Si", 0.0, 0.6667, 0.4889], ["Si", 0.0, 0.1667, 0.4889], ["C", 0.1667, 0.6667, 0.4751], ["C", 0.3333, 0.0, 0.4751], ["C", 0.1667, 0.1667, 0.4751], ["C", 0.3333, 0.5, 0.4751], ["C", 0.5, 0.8333, 0.4751], ["C", 0.5, 0.3333, 0.4751], ["C", 0.6667, 0.6667, 0.4751], ["C", 0.8333, 0.0, 0.4751], ["C", 0.6667, 0.1667, 0.4751], ["C", 0.8333, 0.5, 0.4751], ["C", 0.0, 0.8333, 0.4751], ["C", 0.0, 0.3333, 0.4751], ["Si", 0.1667, 0.6667, 0.4338], ["Si", 0.3333, 0.0, 0.4338], ["Si", 0.1667, 0.1667, 0.4338], ["Si", 0.3333, 0.5, 0.4338], ["Si", 0.5, 0.8333, 0.4338], ["Si", 0.5, 0.3333, 0.4338], ["Si", 0.6667, 0.6667, 0.4338], ["Si", 0.8333, 0.0, 0.4338], ["Si", 0.6667, 0.1667, 0.4338], ["Si", 0.8333, 0.5, 0.4338], ["Si", 0.0, 0.8333, 0.4338], ["Si", 0.0, 0.3333, 0.4338], ["C", 1.0, 0.5, 0.4202], ["C", 0.1667, 0.8333, 0.4202], ["C", 0.0, 0.0, 0.4202], ["C", 0.1667, 0.3333, 0.4202], ["C", 0.3333, 0.6667, 0.4202], ["C", 0.3333, 0.1667, 0.4202], ["C", 0.5, 0.5, 0.4202], ["C", 0.6667, 0.8333, 0.4202], ["C", 0.5, 1.0, 0.4202], ["C", 0.6667, 0.3333, 0.4202], ["C", 0.8333, 0.6667, 0.4202], ["C", 0.8333, 0.1667, 0.4202], ["Si", 1.0, 0.5, 0.3788], ["Si", 0.1667, 0.8333, 0.3788], ["Si", 0.0, 0.0, 0.3788], ["Si", 0.1667, 0.3333, 0.3788], ["Si", 0.3333, 0.6667, 0.3788], ["Si", 0.3333, 0.1667, 0.3788], ["Si", 0.5, 0.5, 0.3788], ["Si", 0.6667, 0.8333, 0.3788], ["Si", 0.5, 1.0, 0.3788], ["Si", 0.6667, 0.3333, 0.3788], ["Si", 0.8333, 0.6667, 0.3788], ["Si", 0.8333, 0.1667, 0.3788], ["C", 0.1667, 0.6667, 0.365], ["C", 0.3333, 0.0, 0.365], ["C", 0.1667, 0.1667, 0.365], ["C", 0.3333, 0.5, 0.365], ["C", 0.5, 0.8333, 0.365], ["C", 0.5, 0.3333, 0.365], ["C", 0.6667, 0.6667, 0.365], ["C", 0.8333, 0.0, 0.365], ["C", 0.6667, 0.1667, 0.365], ["C", 0.8333, 0.5, 0.365], ["C", 0.0, 0.8333, 0.365], ["C", 0.0, 0.3333, 0.365], ["H", 0.1667, 0.6667, 0.3417], ["H", 0.3333, 0.0, 0.3417], ["H", 0.1667, 0.1667, 0.3417], ["H", 0.3333, 0.5, 0.3417], ["H", 0.5, 0.8333, 0.3417], ["H", 0.5, 0.3333, 0.3417], ["H", 0.6667, 0.6667, 0.3417], ["H", 0.8333, 0.0, 0.3417], ["H", 0.6667, 0.1667, 0.3417], ["H", 0.8333, 0.5, 0.3417], ["H", 0.0, 0.8333, 0.3417], ["H", 0.0, 0.3333, 0.3417], ["Si", 0.9967, 0.502, 0.0008], ["Si", 0.1665, 0.8333, 0.9998], ["Si", 0.9987, 0.0032, 0.0003], ["Si", 0.1665, 0.334, 0.0003], ["Si", 0.3243, 0.6631, 0.0006], ["Si", 0.3287, 0.1638, 0.0002], ["Si", 0.4964, 0.5126, 0.9973], ["Si", 0.6708, 0.8352, 0.9999], ["Si", 0.4964, 0.0019, 0.0012], ["Si", 0.6672, 0.3365, 0.9996], ["Si", 0.8296, 0.6657, 0.0008], ["Si", 0.8306, 0.1641, 0.0007], ["C", 0.1634, 0.6673, 0.0144], ["C", 0.33, 0.9993, 0.015], ["C", 0.1655, 0.168, 0.0138], ["C", 0.3297, 0.5014, 0.0142], ["C", 0.4969, 0.8314, 0.0118], ["C", 0.4975, 0.3382, 0.0105], ["C", 0.6644, 0.6669, 0.0138], ["C", 0.8325, 0.0006, 0.0152], ["C", 0.6649, 0.1684, 0.0134], ["C", 0.8309, 0.5, 0.0149], ["C", 0.999, 0.8343, 0.0125], ["C", 0.9982, 0.334, 0.0128], ["Si", 0.1663, 0.6669, 0.0555], ["Si", 0.3324, 0.9996, 0.0556], ["Si", 0.1664, 0.1669, 0.0551], ["Si", 0.3331, 0.5004, 0.0552], ["Si", 0.4993, 0.8326, 0.0546], ["Si", 0.4997, 0.3349, 0.054], ["Si", 0.6659, 0.6663, 0.055], ["Si", 0.8332, 0.9998, 0.0556], ["Si", 0.6665, 0.1673, 0.0551], ["Si", 0.8328, 0.4998, 0.0556], ["Si", 1.0, 0.8336, 0.0547], ["Si", 0.9998, 0.3334, 0.0548], ["C", 0.1667, 0.5, 0.0687], ["C", 0.3333, 0.8333, 0.0687], ["C", 0.1667, 1.0, 0.0687], ["C", 0.3333, 0.3333, 0.0687], ["C", 0.5, 0.6667, 0.0687], ["C", 0.5, 0.1667, 0.0687], ["C", 0.6667, 0.5, 0.0687], ["C", 0.8333, 0.8333, 0.0687], ["C", 0.6667, 1.0, 0.0687], ["C", 0.8333, 0.3333, 0.0687], ["C", 0.0, 0.6667, 0.0687], ["C", 0.0, 0.1667, 0.0687], ["Si", 0.1667, 0.5, 0.1101], ["Si", 0.3333, 0.8333, 0.1101], ["Si", 0.1667, 1.0, 0.1101], ["Si", 0.3333, 0.3333, 0.1101], ["Si", 0.5, 0.6667, 0.1101], ["Si", 0.5, 0.1667, 0.1101], ["Si", 0.6667, 0.5, 0.1101], ["Si", 0.8333, 0.8333, 0.1101], ["Si", 0.6667, 1.0, 0.1101], ["Si", 0.8333, 0.3333, 0.1101], ["Si", 0.0, 0.6667, 0.1101], ["Si", 0.0, 0.1667, 0.1101], ["C", 0.1667, 0.6667, 0.1238], ["C", 0.3333, 0.0, 0.1238], ["C", 0.1667, 0.1667, 0.1238], ["C", 0.3333, 0.5, 0.1238], ["C", 0.5, 0.8333, 0.1238], ["C", 0.5, 0.3333, 0.1238], ["C", 0.6667, 0.6667, 0.1238], ["C", 0.8333, 0.0, 0.1238], ["C", 0.6667, 0.1667, 0.1238], ["C", 0.8333, 0.5, 0.1238], ["C", 0.0, 0.8333, 0.1238], ["C", 0.0, 0.3333, 0.1238], ["Si", 0.1667, 0.6667, 0.1651], ["Si", 0.3333, 0.0, 0.1651], ["Si", 0.1667, 0.1667, 0.1651], ["Si", 0.3333, 0.5, 0.1651], ["Si", 0.5, 0.8333, 0.1651], ["Si", 0.5, 0.3333, 0.1651], ["Si", 0.6667, 0.6667, 0.1651], ["Si", 0.8333, 0.0, 0.1651], ["Si", 0.6667, 0.1667, 0.1651], ["Si", 0.8333, 0.5, 0.1651], ["Si", 0.0, 0.8333, 0.1651], ["Si", 0.0, 0.3333, 0.1651], ["C", 1.0, 0.5, 0.1787], ["C", 0.1667, 0.8333, 0.1787], ["C", 0.0, 0.0, 0.1787], ["C", 0.1667, 0.3333, 0.1787], ["C", 0.3333, 0.6667, 0.1787], ["C", 0.3333, 0.1667, 0.1787], ["C", 0.5, 0.5, 0.1787], ["C", 0.6667, 0.8333, 0.1787], ["C", 0.5, 1.0, 0.1787], ["C", 0.6667, 0.3333, 0.1787], ["C", 0.8333, 0.6667, 0.1787], ["C", 0.8333, 0.1667, 0.1787], ["Si", 1.0, 0.5, 0.2201], ["Si", 0.1667, 0.8333, 0.2201], ["Si", 0.0, 0.0, 0.2201], ["Si", 0.1667, 0.3333, 0.2201], ["Si", 0.3333, 0.6667, 0.2201], ["Si", 0.3333, 0.1667, 0.2201], ["Si", 0.5, 0.5, 0.2201], ["Si", 0.6667, 0.8333, 0.2201], ["Si", 0.5, 1.0, 0.2201], ["Si", 0.6667, 0.3333, 0.2201], ["Si", 0.8333, 0.6667, 0.2201], ["Si", 0.8333, 0.1667, 0.2201], ["C", 0.1667, 0.6667, 0.2339], ["C", 0.3333, 0.0, 0.2339], ["C", 0.1667, 0.1667, 0.2339], ["C", 0.3333, 0.5, 0.2339], ["C", 0.5, 0.8333, 0.2339], ["C", 0.5, 0.3333, 0.2339], ["C", 0.6667, 0.6667, 0.2339], ["C", 0.8333, 0.0, 0.2339], ["C", 0.6667, 0.1667, 0.2339], ["C", 0.8333, 0.5, 0.2339], ["C", 0.0, 0.8333, 0.2339], ["C", 0.0, 0.3333, 0.2339], ["H", 0.1667, 0.6667, 0.2573], ["H", 0.3333, 0.0, 0.2573], ["H", 0.1667, 0.1667, 0.2573], ["H", 0.3333, 0.5, 0.2573], ["H", 0.5, 0.8333, 0.2573], ["H", 0.5, 0.3333, 0.2573], ["H", 0.6667, 0.6667, 0.2573], ["H", 0.8333, 0.0, 0.2573], ["H", 0.6667, 0.1667, 0.2573], ["H", 0.8333, 0.5, 0.2573], ["H", 0.0, 0.8333, 0.2573], ["H", 0.0, 0.3333, 0.2573], ["Si", 0.6675, 0.6952, 0.7569], ["Si", 0.6457, 0.5857, 0.8048], ["Si", 0.6085, 0.976, 0.8517], ["O", 0.3132, 0.1303, 0.965], ["O", 0.2826, 0.4912, 0.9129], ["Si", 0.2042, 0.1907, 0.6519], ["Si", 0.4955, 0.1361, 0.813], ["O", 0.8261, 0.1406, 0.9653], ["Si", 0.9421, 0.7911, 0.7875], ["N", 0.2071, 0.1905, 0.8206], ["O", 0.7618, 0.0405, 0.6748], ["O", 0.886, 0.2497, 0.7275], ["O", 0.2897, 0.8201, 0.7335], ["N", 0.4387, 0.3316, 0.7375], ["Si", 0.708, 0.554, 0.9001], ["O", 0.6363, 0.4414, 0.8742], ["O", 0.2248, 0.3534, 0.6348], ["N", 0.3196, 0.6613, 0.6368], ["O", 0.6707, 0.8603, 0.6316], ["O", 0.7042, 0.3397, 0.7401], ["O", 0.4807, 0.0115, 0.9658], ["Si", 0.5898, 0.7139, 0.9381], ["O", 0.5556, 0.2609, 0.7877], ["O", 0.6569, 0.5228, 0.7717], ["O", 0.8403, 0.1904, 0.6311], ["O", 0.0678, 0.9595, 0.7875], ["O", 0.3446, 0.5139, 0.6841], ["O", 0.9507, 0.3941, 0.8778], ["O", 0.3762, 0.0243, 0.9168], ["Si", 0.5753, 0.3483, 0.757], ["O", 0.7365, 0.1469, 0.7718], ["Si", 0.9117, 0.1457, 0.6573], ["Si", 0.2351, 0.9014, 0.7126], ["O", 0.8062, 0.8295, 0.6963], ["Si", 0.6535, 0.5293, 0.6485], ["O", 0.2705, 0.058, 0.7238], ["Si", 0.3066, 0.4893, 0.9464], ["Si", 0.2394, 0.7489, 0.6579], ["O", 0.0521, 0.2222, 0.8666], ["Si", 0.8344, 0.5084, 0.9508], ["O", 0.331, 0.0252, 0.804], ["Si", 0.9765, 0.5483, 0.89], ["N", 0.8379, 0.5235, 0.9138], ["N", 0.5026, 0.5257, 0.6335], ["O", 0.5296, 0.4619, 0.8254], ["La", 0.2528, 0.3825, 0.7854], ["N", 0.0113, 0.2944, 0.6791], ["La", 0.6063, 0.0348, 0.9173], ["N", 0.6177, 0.8254, 0.8454], ["N", 0.0223, 0.082, 0.6406], ["O", 0.1246, 0.6399, 0.9113], ["La", 0.3135, 0.6226, 0.7261], ["O", 0.1558, 0.7941, 0.6335], ["O", 0.3491, 0.3291, 0.87], ["Si", 0.9988, 0.4512, 0.6709], ["La", 0.3705, 0.6637, 0.8728], ["Si", 0.4941, 0.3544, 0.8541], ["N", 0.5654, 0.6766, 0.7292], ["Si", 0.6347, 0.7115, 0.6958], ["O", 0.1872, 0.3477, 0.9646], ["Si", 0.1478, 0.6641, 0.947], ["O", 0.2477, 0.2246, 0.6858], ["O", 0.4758, 0.1969, 0.6855], ["N", 0.1371, 0.621, 0.684], ["N", 0.6542, 0.6579, 0.9111], ["N", 0.7008, 0.8461, 0.9632], ["Si", 0.8163, 0.2942, 0.7533], ["Si", 0.2061, 0.2904, 0.849], ["Si", 0.3589, 0.5299, 0.6504], ["O", 0.9933, 0.4766, 0.6356], ["O", 0.7544, 0.115, 0.8694], ["Si", 0.4137, 0.0706, 0.6603], ["O", 0.6559, 0.3824, 0.636], ["Si", 0.1839, 0.0256, 0.8146], ["N", 0.602, 0.0621, 0.8203], ["O", 0.6978, 0.3562, 0.9635], ["N", 0.8073, 0.7346, 0.8148], ["Si", 0.3675, 0.218, 0.7095], ["O", 0.8055, 0.9902, 0.8026], ["N", 0.8551, 0.7919, 0.7537], ["O", 0.2759, 0.6292, 0.9626], ["O", 0.8972, 0.2482, 0.8243], ["O", 0.8053, 0.6602, 0.6344], ["N", 0.9945, 0.526, 0.9629], ["O", 0.8192, 0.6415, 0.9652], ["O", 0.5466, 0.7887, 0.6797], ["Si", 0.0515, 0.5759, 0.7743], ["N", 0.5845, 0.6964, 0.7896], ["Si", 0.7666, 0.1199, 0.8046], ["O", 0.8806, 0.4852, 0.6888], ["Si", 0.8469, 0.0068, 0.9499], ["O", 0.2009, 0.5718, 0.7755], ["N", 0.4786, 0.5562, 0.9609], ["Si", 0.6159, 0.9276, 0.6572], ["O", 0.1165, 0.8961, 0.8391], ["O", 0.1585, 0.346, 0.7357], ["N", 0.0437, 0.8135, 0.7082], ["O", 0.2188, 0.7026, 0.8426], ["O", 0.9921, 0.0167, 0.9647], ["Si", 0.9163, 0.2462, 0.8602], ["Si", 0.0899, 0.7312, 0.8354], ["O", 0.4935, 0.2117, 0.8438], ["Si", 0.0044, 0.6347, 0.7062], ["N", 0.1909, 0.8311, 0.9613], ["Si", 0.3312, 0.0015, 0.9494], ["N", 0.3199, 0.1374, 0.6367], ["O", 0.2457, 0.4458, 0.8345], ["O", 0.4801, 0.9299, 0.8746], ["O", 0.9689, 0.6397, 0.8624], ["N", 0.0238, 0.6877, 0.7975], ["O", 0.9944, 0.0655, 0.7192], ["N", 0.3129, 0.9091, 0.6783], ["N", 0.5184, 0.0088, 0.6399], ["O", 0.8241, 0.0193, 0.9167], ["Si", 0.0223, 0.2351, 0.7164], ["O", 0.64, 0.5707, 0.6816], ["Si", 0.9348, 0.8865, 0.7202], ["Si", 0.7046, 0.8278, 0.8155], ["O", 0.0166, 0.5907, 0.7394], ["O", 0.4964, 0.7793, 0.9228], ["O", 0.9207, 0.4081, 0.7778]]}, "structure_after_r2scan": {"lattice_angstrom": [[9.228, 5.328, 0.0], [-9.228, 5.328, 0.0], [0.0, 0.0, 45.754]], "sites_fractional": [["Si", 0.0003, 0.4957, 0.6001], ["Si", 0.1653, 0.8265, 0.5992], ["Si", 0.003, 0.013, 0.6024], ["Si", 0.1769, 0.3362, 0.5976], ["Si", 0.3317, 0.6688, 0.5987], ["Si", 0.3355, 0.1597, 0.5992], ["Si", 0.5005, 0.5046, 0.5966], ["Si", 0.6684, 0.8365, 0.5967], ["Si", 0.5071, 0.0016, 0.601], ["Si", 0.6662, 0.3429, 0.6004], ["Si", 0.8331, 0.6692, 0.5993], ["Si", 0.8358, 0.1718, 0.5966], ["C", 0.1639, 0.6627, 0.5846], ["C", 0.3363, 0.995, 0.5861], ["C", 0.1713, 0.1673, 0.5856], ["C", 0.3347, 0.5047, 0.5841], ["C", 0.5003, 0.835, 0.5851], ["C", 0.4982, 0.3331, 0.5851], ["C", 0.6698, 0.6702, 0.5838], ["C", 0.837, 0.0042, 0.5848], ["C", 0.6672, 0.1733, 0.5863], ["C", 0.8368, 0.5027, 0.5861], ["C", 0.0019, 0.8399, 0.5884], ["C", 0.0072, 0.3352, 0.585], ["Si", 0.1659, 0.6654, 0.5439], ["Si", 0.3344, 0.9988, 0.5445], ["Si", 0.1671, 0.1662, 0.5441], ["Si", 0.3332, 0.501, 0.5433], ["Si", 0.4993, 0.8338, 0.5439], ["Si", 0.4996, 0.3327, 0.544], ["Si", 0.6674, 0.6673, 0.5434], ["Si", 0.835, 0.0006, 0.5438], ["Si", 0.6657, 0.168, 0.5444], ["Si", 0.834, 0.5003, 0.5445], ["Si", 0.0001, 0.8351, 0.5451], ["Si", 0.0021, 0.3343, 0.5437], ["C", 0.1667, 0.5, 0.5303], ["C", 0.3333, 0.8333, 0.5303], ["C", 0.1667, 1.0, 0.5303], ["C", 0.3333, 0.3333, 0.5303], ["C", 0.5, 0.6667, 0.5303], ["C", 0.5, 0.1667, 0.5303], ["C", 0.6667, 0.5, 0.5303], ["C", 0.8333, 0.8333, 0.5303], ["C", 0.6667, 1.0, 0.5303], ["C", 0.8333, 0.3333, 0.5303], ["C", 0.0, 0.6667, 0.5303], ["C", 0.0, 0.1667, 0.5303], ["Si", 0.1667, 0.5, 0.4889], ["Si", 0.3333, 0.8333, 0.4889], ["Si", 0.1667, 1.0, 0.4889], ["Si", 0.3333, 0.3333, 0.4889], ["Si", 0.5, 0.6667, 0.4889], ["Si", 0.5, 0.1667, 0.4889], ["Si", 0.6667, 0.5, 0.4889], ["Si", 0.8333, 0.8333, 0.4889], ["Si", 0.6667, 1.0, 0.4889], ["Si", 0.8333, 0.3333, 0.4889], ["Si", 0.0, 0.6667, 0.4889], ["Si", 0.0, 0.1667, 0.4889], ["C", 0.1667, 0.6667, 0.4751], ["C", 0.3333, 0.0, 0.4751], ["C", 0.1667, 0.1667, 0.4751], ["C", 0.3333, 0.5, 0.4751], ["C", 0.5, 0.8333, 0.4751], ["C", 0.5, 0.3333, 0.4751], ["C", 0.6667, 0.6667, 0.4751], ["C", 0.8333, 0.0, 0.4751], ["C", 0.6667, 0.1667, 0.4751], ["C", 0.8333, 0.5, 0.4751], ["C", 0.0, 0.8333, 0.4751], ["C", 0.0, 0.3333, 0.4751], ["Si", 0.1667, 0.6667, 0.4338], ["Si", 0.3333, 0.0, 0.4338], ["Si", 0.1667, 0.1667, 0.4338], ["Si", 0.3333, 0.5, 0.4338], ["Si", 0.5, 0.8333, 0.4338], ["Si", 0.5, 0.3333, 0.4338], ["Si", 0.6667, 0.6667, 0.4338], ["Si", 0.8333, 0.0, 0.4338], ["Si", 0.6667, 0.1667, 0.4338], ["Si", 0.8333, 0.5, 0.4338], ["Si", 0.0, 0.8333, 0.4338], ["Si", 0.0, 0.3333, 0.4338], ["C", 1.0, 0.5, 0.4202], ["C", 0.1667, 0.8333, 0.4202], ["C", 0.0, 0.0, 0.4202], ["C", 0.1667, 0.3333, 0.4202], ["C", 0.3333, 0.6667, 0.4202], ["C", 0.3333, 0.1667, 0.4202], ["C", 0.5, 0.5, 0.4202], ["C", 0.6667, 0.8333, 0.4202], ["C", 0.5, 1.0, 0.4202], ["C", 0.6667, 0.3333, 0.4202], ["C", 0.8333, 0.6667, 0.4202], ["C", 0.8333, 0.1667, 0.4202], ["Si", 1.0, 0.5, 0.3788], ["Si", 0.1667, 0.8333, 0.3788], ["Si", 0.0, 0.0, 0.3788], ["Si", 0.1667, 0.3333, 0.3788], ["Si", 0.3333, 0.6667, 0.3788], ["Si", 0.3333, 0.1667, 0.3788], ["Si", 0.5, 0.5, 0.3788], ["Si", 0.6667, 0.8333, 0.3788], ["Si", 0.5, 1.0, 0.3788], ["Si", 0.6667, 0.3333, 0.3788], ["Si", 0.8333, 0.6667, 0.3788], ["Si", 0.8333, 0.1667, 0.3788], ["C", 0.1667, 0.6667, 0.365], ["C", 0.3333, 0.0, 0.365], ["C", 0.1667, 0.1667, 0.365], ["C", 0.3333, 0.5, 0.365], ["C", 0.5, 0.8333, 0.365], ["C", 0.5, 0.3333, 0.365], ["C", 0.6667, 0.6667, 0.365], ["C", 0.8333, 0.0, 0.365], ["C", 0.6667, 0.1667, 0.365], ["C", 0.8333, 0.5, 0.365], ["C", 0.0, 0.8333, 0.365], ["C", 0.0, 0.3333, 0.365], ["H", 0.1667, 0.6667, 0.3417], ["H", 0.3333, 0.0, 0.3417], ["H", 0.1667, 0.1667, 0.3417], ["H", 0.3333, 0.5, 0.3417], ["H", 0.5, 0.8333, 0.3417], ["H", 0.5, 0.3333, 0.3417], ["H", 0.6667, 0.6667, 0.3417], ["H", 0.8333, 0.0, 0.3417], ["H", 0.6667, 0.1667, 0.3417], ["H", 0.8333, 0.5, 0.3417], ["H", 0.0, 0.8333, 0.3417], ["H", 0.0, 0.3333, 0.3417], ["Si", 0.9967, 0.4995, 0.0009], ["Si", 0.1666, 0.8303, 0.9995], ["Si", 0.9986, 0.0007, 0.0002], ["Si", 0.1666, 0.3313, 0.0004], ["Si", 0.3247, 0.6604, 0.0004], ["Si", 0.3286, 0.1607, 0.9998], ["Si", 0.4963, 0.5088, 0.9975], ["Si", 0.6703, 0.8321, 0.9995], ["Si", 0.4967, 0.9997, 0.0008], ["Si", 0.6672, 0.3336, 0.9997], ["Si", 0.8289, 0.6627, 0.0006], ["Si", 0.8304, 0.1611, 0.0004], ["C", 0.1639, 0.6649, 0.0144], ["C", 0.3304, 0.997, 0.0148], ["C", 0.1658, 0.1654, 0.0138], ["C", 0.3298, 0.499, 0.0144], ["C", 0.4971, 0.8296, 0.0116], ["C", 0.4973, 0.3349, 0.0106], ["C", 0.6643, 0.6646, 0.0138], ["C", 0.8322, 0.9981, 0.0151], ["C", 0.6651, 0.1659, 0.0134], ["C", 0.8308, 0.4978, 0.0151], ["C", 0.9989, 0.8318, 0.0123], ["C", 0.998, 0.3313, 0.0128], ["Si", 0.1663, 0.6665, 0.0553], ["Si", 0.3323, 0.9991, 0.0553], ["Si", 0.1665, 0.1664, 0.0549], ["Si", 0.333, 0.5, 0.0552], ["Si", 0.4992, 0.8321, 0.0544], ["Si", 0.4996, 0.3342, 0.0538], ["Si", 0.6659, 0.6658, 0.0548], ["Si", 0.8331, 0.9994, 0.0554], ["Si", 0.6665, 0.1668, 0.0549], ["Si", 0.8327, 0.4994, 0.0555], ["Si", 1.0, 0.8331, 0.0545], ["Si", 0.9996, 0.3328, 0.0547], ["C", 0.1667, 0.5, 0.0687], ["C", 0.3333, 0.8333, 0.0687], ["C", 0.1667, 1.0, 0.0687], ["C", 0.3333, 0.3333, 0.0687], ["C", 0.5, 0.6667, 0.0687], ["C", 0.5, 0.1667, 0.0687], ["C", 0.6667, 0.5, 0.0687], ["C", 0.8333, 0.8333, 0.0687], ["C", 0.6667, 1.0, 0.0687], ["C", 0.8333, 0.3333, 0.0687], ["C", 0.0, 0.6667, 0.0687], ["C", 0.0, 0.1667, 0.0687], ["Si", 0.1667, 0.5, 0.1101], ["Si", 0.3333, 0.8333, 0.1101], ["Si", 0.1667, 1.0, 0.1101], ["Si", 0.3333, 0.3333, 0.1101], ["Si", 0.5, 0.6667, 0.1101], ["Si", 0.5, 0.1667, 0.1101], ["Si", 0.6667, 0.5, 0.1101], ["Si", 0.8333, 0.8333, 0.1101], ["Si", 0.6667, 1.0, 0.1101], ["Si", 0.8333, 0.3333, 0.1101], ["Si", 0.0, 0.6667, 0.1101], ["Si", 0.0, 0.1667, 0.1101], ["C", 0.1667, 0.6667, 0.1238], ["C", 0.3333, 0.0, 0.1238], ["C", 0.1667, 0.1667, 0.1238], ["C", 0.3333, 0.5, 0.1238], ["C", 0.5, 0.8333, 0.1238], ["C", 0.5, 0.3333, 0.1238], ["C", 0.6667, 0.6667, 0.1238], ["C", 0.8333, 0.0, 0.1238], ["C", 0.6667, 0.1667, 0.1238], ["C", 0.8333, 0.5, 0.1238], ["C", 0.0, 0.8333, 0.1238], ["C", 0.0, 0.3333, 0.1238], ["Si", 0.1667, 0.6667, 0.1651], ["Si", 0.3333, 0.0, 0.1651], ["Si", 0.1667, 0.1667, 0.1651], ["Si", 0.3333, 0.5, 0.1651], ["Si", 0.5, 0.8333, 0.1651], ["Si", 0.5, 0.3333, 0.1651], ["Si", 0.6667, 0.6667, 0.1651], ["Si", 0.8333, 0.0, 0.1651], ["Si", 0.6667, 0.1667, 0.1651], ["Si", 0.8333, 0.5, 0.1651], ["Si", 0.0, 0.8333, 0.1651], ["Si", 0.0, 0.3333, 0.1651], ["C", 1.0, 0.5, 0.1787], ["C", 0.1667, 0.8333, 0.1787], ["C", 0.0, 0.0, 0.1787], ["C", 0.1667, 0.3333, 0.1787], ["C", 0.3333, 0.6667, 0.1787], ["C", 0.3333, 0.1667, 0.1787], ["C", 0.5, 0.5, 0.1787], ["C", 0.6667, 0.8333, 0.1787], ["C", 0.5, 1.0, 0.1787], ["C", 0.6667, 0.3333, 0.1787], ["C", 0.8333, 0.6667, 0.1787], ["C", 0.8333, 0.1667, 0.1787], ["Si", 1.0, 0.5, 0.2201], ["Si", 0.1667, 0.8333, 0.2201], ["Si", 0.0, 0.0, 0.2201], ["Si", 0.1667, 0.3333, 0.2201], ["Si", 0.3333, 0.6667, 0.2201], ["Si", 0.3333, 0.1667, 0.2201], ["Si", 0.5, 0.5, 0.2201], ["Si", 0.6667, 0.8333, 0.2201], ["Si", 0.5, 1.0, 0.2201], ["Si", 0.6667, 0.3333, 0.2201], ["Si", 0.8333, 0.6667, 0.2201], ["Si", 0.8333, 0.1667, 0.2201], ["C", 0.1667, 0.6667, 0.2339], ["C", 0.3333, 0.0, 0.2339], ["C", 0.1667, 0.1667, 0.2339], ["C", 0.3333, 0.5, 0.2339], ["C", 0.5, 0.8333, 0.2339], ["C", 0.5, 0.3333, 0.2339], ["C", 0.6667, 0.6667, 0.2339], ["C", 0.8333, 0.0, 0.2339], ["C", 0.6667, 0.1667, 0.2339], ["C", 0.8333, 0.5, 0.2339], ["C", 0.0, 0.8333, 0.2339], ["C", 0.0, 0.3333, 0.2339], ["H", 0.1667, 0.6667, 0.2573], ["H", 0.3333, 0.0, 0.2573], ["H", 0.1667, 0.1667, 0.2573], ["H", 0.3333, 0.5, 0.2573], ["H", 0.5, 0.8333, 0.2573], ["H", 0.5, 0.3333, 0.2573], ["H", 0.6667, 0.6667, 0.2573], ["H", 0.8333, 0.0, 0.2573], ["H", 0.6667, 0.1667, 0.2573], ["H", 0.8333, 0.5, 0.2573], ["H", 0.0, 0.8333, 0.2573], ["H", 0.0, 0.3333, 0.2573], ["Si", 0.6649, 0.6759, 0.7569], ["Si", 0.6467, 0.5645, 0.8047], ["Si", 0.6056, 0.9568, 0.8511], ["O", 0.3128, 0.1254, 0.9647], ["O", 0.2824, 0.4798, 0.9129], ["Si", 0.2036, 0.183, 0.6522], ["Si", 0.4942, 0.1152, 0.8126], ["O", 0.8246, 0.1355, 0.9651], ["Si", 0.9397, 0.772, 0.7876], ["N", 0.2079, 0.1726, 0.8201], ["O", 0.762, 0.0323, 0.675], ["O", 0.8919, 0.242, 0.7274], ["O", 0.2916, 0.8102, 0.7335], ["N", 0.4369, 0.3174, 0.7382], ["Si", 0.7072, 0.5406, 0.8994], ["O", 0.6293, 0.4201, 0.8751], ["O", 0.2261, 0.3463, 0.6348], ["N", 0.3184, 0.6533, 0.6369], ["O", 0.6718, 0.8551, 0.6317], ["O", 0.6968, 0.3143, 0.739], ["O", 0.4814, 0.0093, 0.9653], ["Si", 0.5924, 0.7052, 0.9379], ["O", 0.5562, 0.2413, 0.7875], ["O", 0.6588, 0.5023, 0.7715], ["O", 0.8399, 0.1836, 0.6315], ["O", 0.0665, 0.9396, 0.7873], ["O", 0.3441, 0.5044, 0.6842], ["O", 0.948, 0.3769, 0.8776], ["O", 0.3754, 0.0185, 0.9161], ["Si", 0.5734, 0.3281, 0.757], ["O", 0.7394, 0.1255, 0.7707], ["Si", 0.9112, 0.1374, 0.6574], ["Si", 0.2349, 0.8902, 0.7128], ["O", 0.805, 0.817, 0.6968], ["Si", 0.6527, 0.5214, 0.6487], ["O", 0.2681, 0.0463, 0.7236], ["Si", 0.3071, 0.4837, 0.9463], ["Si", 0.2388, 0.7399, 0.6582], ["O", 0.0506, 0.2057, 0.866], ["Si", 0.8335, 0.5034, 0.9508], ["O", 0.3293, 0.0054, 0.8036], ["Si", 0.9744, 0.5322, 0.8897], ["N", 0.8371, 0.5108, 0.9137], ["N", 0.503, 0.5203, 0.6338], ["O", 0.5314, 0.4402, 0.8254], ["La", 0.2632, 0.3687, 0.7853], ["N", 0.0133, 0.2858, 0.679], ["La", 0.6021, 0.0202, 0.9161], ["N", 0.6139, 0.8055, 0.8455], ["N", 0.0221, 0.0751, 0.6405], ["O", 0.1225, 0.6271, 0.9112], ["La", 0.3116, 0.6107, 0.7271], ["O", 0.1564, 0.7875, 0.6338], ["O", 0.3456, 0.3045, 0.87], ["Si", 0.9991, 0.4419, 0.671], ["La", 0.368, 0.6464, 0.8718], ["Si", 0.491, 0.3315, 0.854], ["N", 0.5623, 0.6603, 0.7294], ["Si", 0.6338, 0.6995, 0.6963], ["O", 0.1877, 0.3441, 0.9649], ["Si", 0.1466, 0.6584, 0.9467], ["O", 0.247, 0.2154, 0.686], ["O", 0.4747, 0.1867, 0.6857], ["N", 0.1376, 0.6114, 0.6841], ["N", 0.658, 0.6459, 0.9118], ["N", 0.7014, 0.8413, 0.9628], ["Si", 0.8125, 0.2753, 0.753], ["Si", 0.2052, 0.2705, 0.8487], ["Si", 0.3593, 0.5231, 0.6506], ["O", 0.9933, 0.4704, 0.6358], ["O", 0.7515, 0.0976, 0.8687], ["Si", 0.4123, 0.0612, 0.6604], ["O", 0.6545, 0.3754, 0.6359], ["Si", 0.1828, 0.0065, 0.8142], ["N", 0.6, 0.0408, 0.8193], ["O", 0.6975, 0.3521, 0.9637], ["N", 0.8055, 0.715, 0.815], ["Si", 0.3664, 0.2068, 0.7097], ["O", 0.8018, 0.9675, 0.8025], ["N", 0.8523, 0.7737, 0.7538], ["O", 0.2747, 0.6232, 0.9624], ["O", 0.8944, 0.2286, 0.8237], ["O", 0.8036, 0.6532, 0.6346], ["N", 0.9941, 0.5239, 0.9632], ["O", 0.8178, 0.6361, 0.9651], ["O", 0.5485, 0.7794, 0.68], ["Si", 0.0465, 0.5554, 0.7748], ["N", 0.5803, 0.6711, 0.7898], ["Si", 0.765, 0.0987, 0.8038], ["O", 0.8812, 0.4744, 0.6892], ["Si", 0.8469, 0.0026, 0.9497], ["O", 0.194, 0.548, 0.7763], ["N", 0.4783, 0.5518, 0.9612], ["Si", 0.6156, 0.9192, 0.6576], ["O", 0.1161, 0.8792, 0.8393], ["O", 0.1624, 0.3323, 0.7354], ["N", 0.0429, 0.7999, 0.7087], ["O", 0.2108, 0.6802, 0.8431], ["O", 0.9919, 0.0142, 0.9647], ["Si", 0.914, 0.2286, 0.8595], ["Si", 0.085, 0.7127, 0.8354], ["O", 0.4941, 0.1908, 0.8437], ["Si", 0.0052, 0.6225, 0.7069], ["N", 0.1927, 0.8266, 0.9611], ["Si", 0.3311, 0.9973, 0.9488], ["N", 0.3191, 0.1303, 0.6368], ["O", 0.2506, 0.4282, 0.8348], ["O", 0.4764, 0.9128, 0.8736], ["O", 0.9629, 0.622, 0.8623], ["N", 0.0217, 0.6693, 0.7978], ["O", 0.9938, 0.0519, 0.7193], ["N", 0.3125, 0.8997, 0.6784], ["N", 0.5184, 0.0012, 0.6401], ["O", 0.8261, 0.0147, 0.9164], ["Si", 0.0252, 0.2229, 0.7164], ["O", 0.6389, 0.5579, 0.6821], ["Si", 0.9336, 0.8721, 0.7208], ["Si", 0.7006, 0.8057, 0.8156], ["O", 0.02, 0.5761, 0.7396], ["O", 0.4971, 0.7673, 0.9223], ["O", 0.908, 0.3919, 0.778]]}, "definitions": "The barrier for holes is the channel's valence edge less the insulator's, and that for electrons is the insulator's conduction edge less the channel's. By our own rule, the glass's valence edge passes over one filled level for every 20 anions, which in oxides usually puts it 0.2 to 0.7 eV under the highest, and with nitrogen can put it further. Its conduction edge passes over up to as many empty levels that are spread over fewer than ten atoms.", "run_times": ["r²SCAN and HSE06 on the channel's crystal (8 atoms): 8 s on 16 vCPUs (Intel Xeon).", "melt, quench and vibrations of the glass with PET-MAD, 6 runs (116 atoms): 2,713 to 3,152 s each on 4 vCPUs (AMD EPYC).", "r²SCAN relaxation of the glass in the DFT code, 6 runs (116 atoms): 167 to 418 s each on 16 vCPUs (AMD EPYC, Intel Xeon).", "levels of the glass in the DFT code, once with HSE06 and twice with dielectric-dependent PBE0, 6 runs (116 atoms): 195 to 285 s each on 16 vCPUs (AMD EPYC).", "melt and quench of the insulator on the channel with PET-MAD, 10 runs (289 atoms): 888 to 1,805 s each on 16 vCPUs (AMD EPYC, Intel Xeon).", "r²SCAN relaxation of the stack in the DFT code, 10 runs (385 atoms): 167 to 795 s each on 16 vCPUs (AMD EPYC, Intel Xeon)."]}